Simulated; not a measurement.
{"formula": "Ni14IrGe", "space_group": "Amm2", "property": "Mössbauer parameters", "of": {"nucleus": "193Ir"}, "method": {"name": "r²SCAN", "program": "dft", "known_error": "These runs use the DFT code's usual PAW data, as the ground state did."}, "notes": ["The hyperfine field rests on the calculated magnetic order, leaves out its orbital and dipolar parts, which can be as large, and isn't given as a value. It has hardly been tested at this nucleus, and may be several times off.", "Spin–orbit coupling is left out, which can move the gradients at and beside Ir. In our tests it moved some heavy elements' by next to nothing, and Bi's in Bi₂Se₃ by over half.", "The gradients are those of the magnetic state, whose order, uneven filling of the orbitals or slight distortion can give a site a gradient or an asymmetry that the structure's symmetry forbids.", "The remaining notes are on the crystal's structure and ground state.", "r²SCAN can give a metal moments that are too large, or that the real one lacks, and can choose the wrong order."], "structure": {"cell": {"a": 8.162, "b": 4.969, "c": 8.692}, "sites": [["Ni", "2a", 0, 0, -0.0001], ["Ni", "2a", 0, 0, 0.5], ["Ni", "4c", 0.2439, 0, 0.6646], ["Ni", "4c", 0.2467, 0, 0.1658], ["Ni", "4d", 0, 0.2496, 0.2494], ["Ni", "4e", 0.5, 0.2486, 0.5799], ["Ni", "8f", 0.244, 0.2487, 0.4169], ["Ir", "2b", 0.5, 0, 0.8289], ["Ge", "2b", 0.5, 0, 0.3292]], "relaxed_in": "r²SCAN", "starting_structure": "a calculated one from the Alexandria database"}, "values": {"sites": {"Ir": {"isomer_shift_mm_per_s": 0.58, "quadrupole_splitting_mm_per_s": -1.19, "Vzz_1e21_V_per_m2": -7.72, "asymmetry": 0.03, "Vzz_axis": "along c", "contact_hyperfine_field_T": null}}}, "ground_state": {"method": "r²SCAN", "program": "dft", "energy_above_hull_meV_per_atom": 46, "magnetic_order": "ferromagnetic"}, "notes_on_the_results": {"notes": ["The parameters are for atoms at rest. Velocities are for the γ ray of 73 keV. The splitting has the sign of eQVzz, for the ground level's tabulated quadrupole moment Q of +751 mb (Stone, IAEA, INDC(NDS)-0833, 2021).", "At Ir the calculation gives a contact hyperfine field of −50.2 T, counted as positive along the crystal's net spin moment.", "By Löwdin's projections in the DFT code, Ir's d orbitals hold 8.14 electrons, and dxy + dx²−y² − (dxz + dyz)/2 − dz² is −0.02, with z along the axis of Vzz. These counts move charge from anions to cations, so they compare only between sites with like neighbours, and to about 0.03 electron. A positive imbalance makes Vzz more positive, but uneven p orbitals, which aren't counted, often outweigh it.", "The isomer shift is against Ir metal, from the density at the nucleus by a straight line that is fitted to the measured shifts of 7 sites. So few sites make the known error itself unsure, and five of them are complex ions, which we calculated in salts of our own choice."]}, "run_times": {"this_property": ["r²SCAN single point with electric field gradients (16 atoms, 1,024 k-points, spin-polarised): 2.3 min on 16 vCPUs (Intel Xeon).", "r²SCAN single point with electric field gradients on a coarser k-mesh as a check (16 atoms, 480 k-points, spin-polarised): 2.0 min on 16 vCPUs (Intel Xeon).", "r²SCAN single point (16 atoms, 1,296 k-points, spin-polarised): 11 min on 16 vCPUs (Intel Xeon).", "Together these used 4.0 vCPU-hours."]}}